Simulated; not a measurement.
{"formula": "In8Sn3", "space_group": "C2/m", "property": "relaxed structure and formation energy", "method": {"name": "r²SCAN", "program": "dft", "known_error": "On alloys and other crystals with few anions or none in our tests, it missed measured formation enthalpies by 0.05 eV per atom and volumes by 1.5% on average. Its competing phases and elements may have used any of our builds. Put on one zero, their energies agreed within 0.13 meV per atom in nine of ten, but about one magnetic run in fifty ended in another state."}, "notes": ["The hull is built from a list of measured and predicted phases of these elements, in the same method. Most of those were relaxed by a learned potential and then loosely by DFT, which in a few left the potential's cell as it was.", "The states at the Fermi level are averaged over about 0.1 eV.", "A label such as In1 counts that element's sites, in the structure's order.", "The formation energy is relative to tetragonal In and grey Sn.", "Our list of phases has no other structure of this formula, so none was compared.", "r²SCAN puts grey tin, the reference for Sn, about 0.1 eV per atom too far below white tin, the metal (against the real difference in Mehl et al., arXiv:2010.07168). So a metal's formation energy can be about 0.1 eV too high for each Sn atom, as our fit to measured intermetallics also finds, with a wide scatter. That changes its energy above the hull only where elemental Sn is a competing phase."], "caution": "Some of these results are doubtful; see the notes after them.", "structure": {"cell": {"a": 10.237, "b": 4.458, "c": 13.722, "beta": 110.04}, "sites": [["In", "4i", 0.1802, 0, 0.2735], ["In", "4i", 0.2713, 0, 0.9083], ["In", "4i", 0.3634, 0, 0.5426], ["In", "4i", 0.4544, 0, 0.1808], ["Sn", "2a", 0, 0, 0], ["Sn", "4i", 0.0909, 0, 0.6396]], "relaxed_in": "r²SCAN", "before_relaxation": {"source": "a calculated one from the Alexandria database", "space_group": "C2/m", "cell": {"a": 11.937, "b": 4.188, "c": 13.304, "beta": 114.61}, "sites": [["In", "4i", 0.1825, 0, 0.274], ["In", "4i", 0.2727, 0, 0.9105], ["In", "4i", 0.3638, 0, 0.5456], ["In", "4i", 0.4555, 0, 0.1812], ["Sn", "2a", 0, 0, 0], ["Sn", "4i", 0.0887, 0, 0.6375]]}}, "values": {"formation_energy_eV_per_atom": 0.061, "energy_above_hull_meV_per_atom": 75, "cohesive_energy_eV_per_atom": 2.57, "band_gap_eV": 0.0, "states_at_fermi_level_per_eV_per_atom": 0.44, "unenhanced_sommerfeld_coefficient_mJ_per_K2_per_mol_of_atoms": 1.03, "density_g_per_cm3": 7.2, "volume_Å3_per_atom": 26.74, "magnetic_order": "none", "formation_energy_with_spin_orbit_eV_per_atom": 0.062, "band_gap_with_spin_orbit_eV": 0.0, "states_at_fermi_level_with_spin_orbit_per_eV_per_atom": 0.44, "dimensions_of_bonding": 3, "is_polar": false, "nearest_neighbours_Å": {"In–In": 3.14, "In–Sn": 3.16}, "neighbours": {"In1": "8 In at 3.15 to 3.52 Å and 4 Sn (2 at 3.16, 1 at 3.38 and 1 at 3.57 Å) [cuboctahedron]", "In2": "8 In at 3.14 to 3.56 Å and 4 Sn (2 at 3.16, 1 at 3.42 and 1 at 3.51 Å) [cuboctahedron]", "In3": "7 In at 3.14 to 3.61 Å and 5 Sn (2 at 3.17, 1 at 3.48 and 2 at 3.50 Å) [cuboctahedron]", "In4": "8 In at 3.14 to 3.61 Å and 4 Sn (2 at 3.47 and 2 at 3.48 Å) [cuboctahedron]", "Sn1": "12 In at 3.16 to 3.57 Å [cuboctahedron]", "Sn2": "11 In at 3.16 to 3.51 Å and 1 Sn at 3.64 Å [cuboctahedron]"}, "lowest_mixture_of_other_formulas": [{"formula": "In", "space_group": "Cmce", "share_of_atoms": 0.727, "formation_energy_eV_per_atom": -0.019, "lies_below_the_elements_reference": true, "structure_is_by_analogy": true}, {"formula": "Sn", "share_of_atoms": 0.273}], "energy_above_that_mixture_meV_per_atom": 75}, "notes_on_the_results": {"notes": ["DFT reaches this structure both by itself and after a learned potential has taken the relaxation's first steps. No distortion of lower symmetry was looked for, except any that an order of spins or orbitals brings, so the crystal may be unstable against one.", "The values with spin–orbit coupling rest on a further run, with no atom moved. All the others leave it out. The coupling's change in the states at the Fermi level is only rough, above all near a band's edge, since its tetrahedra aren't corrected for the bands' curvature.", "The crystal's relaxation moved far from the starting structure.", "No lower state came from starting with parallel or opposed spins."]}, "run_times": {"relaxation_and_ground_state": ["The learned potential PET-MAD, first guess at the structure, which DFT may not use (11 atoms): 11 s on 4 vCPUs (AMD EPYC).", "r²SCAN single point, 5 runs (11 atoms): from 11 s (120 k-points, light settings) to 18 s (36 k-points, spin-polarised) on 4 vCPUs (AMD EPYC), summing to 72 s.", "r²SCAN single point, 8 runs (spin-polarised, light settings): from 7 s (11 atoms, 120 k-points) to 21 s (22 atoms, 72 k-points) on 16 vCPUs (AMD EPYC), summing to 1.7 min.", "r²SCAN relaxation, 6 runs (11 atoms): from 11 s (54 k-points, 7 steps) to 74 s (400 k-points, 13 steps) on 16 vCPUs (AMD EPYC), summing to 3.0 min.", "r²SCAN single point with band energies (11 atoms, 144 k-points, bands at 236 k-points): 24 s on 16 vCPUs (AMD EPYC).", "r²SCAN single point with density of states (11 atoms, 98 k-points, 784-point k-mesh for the density of states): 14 s on 16 vCPUs (AMD EPYC).", "r²SCAN+SOC single point with density of states (11 atoms, 98 k-points, 784-point k-mesh for the density of states): 46 s on 16 vCPUs (AMD EPYC).", "Together these used 1.7 vCPU-hours."]}}